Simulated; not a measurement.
{"formula": "Mg2SiO4", "space_group": "Fd-3m", "property": "point defect", "of": {"defect": "Li on Mg's site"}, "method": {"name": "HSE06 supercell at one k-point, with the atoms held where r²SCAN left them after a search in PBEsol, and corrected for its size", "program": "VASP 6.6.1, with our DFT code for the band gap and the permittivities, and pydefect 0.10.1 for the correction", "known_error": "Only two deep acceptors' levels were checked, which were 0.06 and 0.13 eV deeper than measured; it binds localised holes less deeply than our study in r²SCAN, by up to 2 eV in the widest gaps."}, "notes": ["Only the nearest neighbours are listed, so longer bonds may be left out.", "The remaining notes are on the crystal's structure and ground state.", "A real form can lie above another if it is made at high pressure or temperature. DFT can also misrank two forms, as r²SCAN puts rutile above anatase, and hcp Co above bcc.", "The gap in r²SCAN is typically 20 to 30% too narrow, by our tests."], "caution": "Some of these results are doubtful; see the notes after them.", "structure": {"origin_choice": 2, "cell": {"a": 8.061}, "sites": [["Mg", "16c", 0, 0, 0], ["Si", "8b", 0.375, 0.375, 0.375], ["O", "32e", 0.2558, 0.2558, 0.2558]], "relaxed_in": "r²SCAN", "starting_structure": "a calculated one from the Materials Project"}, "values": {"host_band_gap_eV": 6.98, "stable_charges": [0, -1], "further_charges_may_be_stable": true, "transition_levels": [{"charges": "0/-1", "above_valence_band_eV": 0.99, "below_conduction_band_eV": 5.99}]}, "ground_state": {"method": "r²SCAN", "program": "our DFT code", "energy_above_hull_meV_per_atom": 55, "magnetic_order": "none"}, "notes_on_the_results": {"notes": ["Charges from +3 to −1 were calculated, in a supercell of 84 atoms whose images lie 9.9 Å apart. There, at one mean-value k-point, away from Γ, VASP relaxed 16 defect structures with PBEsol, and then, with r²SCAN, the best at each charge that the defect held. A relaxation stops, often at its first step in the second functional, once it is predicted to gain under 4 meV more in the first or 8 meV in the second, and that gain is counted. One that runs out of steps may have up to 50 meV left. The size correction (after Kumagai and Oba) uses a static permittivity of 7.5.", "VASP then ran HSE06 on two of the defect's structures and on the perfect cell, with the atoms held. Those are the states that were stable in r²SCAN or might become so, and the hybrid hasn't tested any other charge. The valence-band top is the perfect cell's highest level, moved by r²SCAN's step from its k-point to the true top, and the gap of 7.0 eV is HSE06's by our DFT code.", "As the Fermi level rises through the gap, the defect's charge goes from 0 to −1. (0/−1) lies 0.99 eV above the valence-band top and 5.99 eV below the conduction-band bottom. No positive state was found to be stable in the gap (but no starting structure put a second hole into the first one's distortion).", "Counting from the valence-band top, the study from r²SCAN's energies, in the same gap, has (0/−1) at 1.87 eV. That study's energy at a charge of 0 isn't plain r²SCAN's, whose self-interaction tends to spread a carrier. The trapped hole's energy is taken from its orbital, as calculated in the same structure without that carrier.", "At a charge of −1, it has 6 O at 2.10 Å, where Mg had 6 O at 2.06 Å. At a charge of 0, with one unpaired electron and 70% of the atoms' spin on one O, it has 5 O at 1.90 to 2.15 Å, where Mg had 6 O at 2.06 Å (of which 1 O is now 2.40 Å away).", "With self-interaction taken out, the study in r²SCAN traps a hole 1.87 eV from the valence-band top, at a charge of 0. Methods can differ by half an eV or more on such a carrier, even on one structure.", "HSE06 often makes so wide a gap too narrow, by a few tenths of an eV or, in the widest, by over 2 eV, so levels may lie further from one edge or both than is given, and one just inside the true gap may be missed.", "The remaining notes are on the crystal's structure and ground state.", "The crystal lies 55 meV per atom above another structure of this formula, a measured one (COD 9014297) in space group Pnma."]}, "run_times": {"this_property": ["Our DFT code, r²SCAN single point (14 atoms, 4×4×4 k-mesh): 2 s on 4 vCPUs (AMD EPYC 9R45).", "Our DFT code, HSE06 single point with band energies (14 atoms, 4×4×4 k-mesh, bands at 1 k-point): 18 s on 16 vCPUs (AMD EPYC).", "Our DFT code, r²SCAN single point with band energies (14 atoms, 5×5×5 k-mesh, bands at 4 k-points): 6 s on 4 vCPUs (AMD EPYC).", "Our DFT code, r²SCAN DFPT Γ-point phonons, permittivity and Born charges with their ground state (14 atoms, 4×4×4 k-mesh, further k-points of its own for the field's response): 22 s on 4 vCPUs (AMD EPYC 9R45).", "pydefect, finite-size charge corrections, 22 runs: 2 to 3 s each on 4 vCPUs (AMD EPYC), summing to 49 s.", "Its runs, timed or not, include those on the perfect crystal, and the semilocal search for the defect's structures."]}}